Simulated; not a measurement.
{"formula": "La2Pt4GaSb3", "space_group": "P-4m2", "property": "Bader charges", "method": {"name": "r²SCAN, with Bader's analysis of the density", "program": "our DFT code", "known_error": "In our tests on over 100 crystals, our DFT code's and VASP's mean charges of an element differed by 0.01 e in the median, and by about 0.3 e at most, in perchlorates, where our DFT code's match a calculation with all the electrons."}, "notes": ["Sites are numbered by element in the order of the structure's list, and are given only where an element's atoms differ by 0.05 e or more.", "A Bader charge is not an oxidation state: in a salt it's usually smaller, and in an alloy it also counts how the atoms share the space.", "Our own script averages the atoms' charges, and gives any maximum of the density on a bond between two like atoms of a non-metal or metalloid to those atoms.", "Electrons between the atoms, as in an electride, count as an atom's unless the density has a maximum there.", "The values leave out spin–orbit coupling."], "values": {"mean_charges_e": {"La": 1.64, "Pt": -1.16, "Ga": 0.44, "Sb": 0.31}, "charges_of_unlike_sites_e": {"Pt1": -0.97, "Pt2": -0.96, "Pt3": -1.36, "Sb1": 0.38, "Sb2": 0.28}, "mean_basin_volumes_Å3": {"La": 22.5, "Pt": 24.1, "Ga": 15.4, "Sb": 21.0}}, "structure": {"cell": {"a": 4.568, "c": 10.523}, "sites": [["La", "2g", 0, 0.5, 0.2472], ["Pt", "1a", 0, 0, 0], ["Pt", "1b", 0.5, 0.5, 0], ["Pt", "2g", 0, 0.5, 0.619], ["Ga", "1c", 0.5, 0.5, 0.5], ["Sb", "1d", 0, 0, 0.5], ["Sb", "2g", 0, 0.5, 0.8671]], "relaxed_in": "r²SCAN", "starting_structure": "a calculated one from the Alexandria database"}, "ground_state": {"method": "r²SCAN", "program": "our DFT code", "energy_above_hull_meV_per_atom": 21, "magnetic_order": "none"}, "run_times": {"this_property": ["Our DFT code, r²SCAN single point with Bader charges (10 atoms, 384 k-points): 49 s on 4 vCPUs (Intel Xeon)."]}}